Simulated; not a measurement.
{"material": "GaN with Ca on 8.33% of the cation sites and Zr on 8.33% of the cation sites, as a (0001) film at 0% biaxial strain", "wanted": "its permittivity, stiffness and piezoelectric constants", "series": ["GaN with 4 X on cation sites and 4 Zr on cation sites, in a cell of 48 formula units, as a film at 0% strain: the element X changes", "GaN with 4 Ca on cation sites and 4 X on cation sites, in a cell of 48 formula units, as a film at 0% strain: the element X changes", "GaN with n Ca on cation sites and n Zr on cation sites, in a cell of 48 formula units, as a film at 0% strain: the number n changes", "GaN with 4 Ca on cation sites and 4 Zr on cation sites, in a cell of 48 formula units, as a film: the strain changes"], "method": "Plane-wave PAW DFT in our DFT code, at 0 K, in a neutral periodic cell of 48 formula units, Ga40Ca4Zr4N48, with a smooth cutoff centred at 570 eV (510 in HSE06). Structures were searched with the learned potential PET-MAD, and relaxed on the forces of r²SCAN+rVV10. The cations are in one fixed quasi-random arrangement. The film is a bulk cell with no surfaces, whose plane is held at this strain from the same composition's stress-free wurtzite phase (positive is tensile). Its height is free. Values in r²SCAN, PBEsol and LDA are each relaxed again in that functional, on its own lattice. Gaps are between the last filled and the first empty level on four k-points that include Γ, after a search for lower electronic states, and HSE06's are on the r²SCAN+rVV10 structures. Optical permittivities and Born charges are by perturbation theory, on k-points that our DFT code refines. The ions' harmonic response, the stiffness and the Berry phases are by finite differences on a shifted 2×2×2 k-mesh.", "definitions": "Permittivities are relative and at fixed strain, stiffnesses are at fixed field, and piezoelectric constants are the proper ones. All are those of one domain, with no part from moving walls, hopping defects or a change of phase. Axis 3 is c, from a cation to the anion that it bonds along c, and the tensors are averaged about it. d33f = e33/C33 and e31f = e31 − e33·C13/C33 are a clamped film's, kt² = e33²/(e33² + ε₀·ε33·C33), and the sound speed is the longitudinal one at open circuit. Stiffnesses are the slopes of the stress in the strained state, and C13 is that of σ3. The effective polar frequency is that at which one vibration with all the Born charges' strength would give the ions' part of the permittivity. The shifts are means along axis 3, for a field or a strain along it, and linearity is tested only there. Coordinations are Hoppe's effective ones.", "known_errors": ["Mean errors of r²SCAN+rVV10 against measurements at room temperature, with marks that were set beforehand: undoped wurtzites' stiffness, 5% on 15 values (mark 10%); undoped wurtzites' piezoelectric constants, 17% on 6 values (mark 20%); undoped wurtzites' static permittivity, 8% on 5 values (mark 15%); d33 in wurtzite alloys other than AlScN, 57% on 4 values (mark 30%), which misses; their gain in d33, 37% on 6 changes with doping (mark 50%); wurtzites' optical permittivity, 12% on 11 values (mark 10%) and 37% on 5 changes with doping (mark 50%), which misses.", "For GaN alone, the sizes were off by these amounts: static permittivity +0 to +1% (2 values); stiffness −2 to +5% (5 values); optical permittivity +1% (1 value).", "Most alloys' measured values are films' or resonators', and laboratories differ by up to about half, so that error may not all be the method's. Strained films, GaN's piezoelectric constants and hosts other than AlN, GaN and ZnO weren't checked against measurements.", "Against denser k-meshes, in three alloys, the semilocal permittivities, stiffnesses and e33 moved by 0.2% at most, and the shears' e by under 2%.", "In 8 polar cells VASP, along our DFT code's patterns of shifts, differed on average by 12.6% in the ions' part of ε33, 1.2% in e33 and 0.3% in C33.", "In 12 nitride alloys, the standard deviation between two or three quasi-random arrangements was 0 to 8% in e33, 1 to 12% in d33f and 0 to 5% in ε33."], "phases": {"wurtzite": {"static_permittivity_33": {"r²SCAN+rVV10": 12.61, "r²SCAN": 12.73, "PBEsol": 13.45, "LDA": 12.94}, "static_permittivity_11": {"r²SCAN+rVV10": 10.58, "r²SCAN": 10.65, "PBEsol": 11.22, "LDA": 10.84}, "optical_permittivity_33": {"r²SCAN+rVV10": 5.9, "r²SCAN": 5.89, "PBEsol": 6.46, "LDA": 6.3}, "optical_permittivity_11": {"r²SCAN+rVV10": 5.73, "r²SCAN": 5.72, "PBEsol": 6.26, "LDA": 6.11}, "e33_C_per_m2": {"r²SCAN+rVV10": 1.14, "r²SCAN": 1.07, "PBEsol": 1.12, "LDA": 1.2}, "e31_C_per_m2": {"r²SCAN+rVV10": -0.48, "r²SCAN": -0.44, "PBEsol": -0.46, "LDA": -0.51}, "e15_C_per_m2": {"r²SCAN+rVV10": -0.33, "r²SCAN": -0.3, "PBEsol": -0.31, "LDA": -0.35}, "d33f_pm_per_V": {"r²SCAN+rVV10": 3.83, "r²SCAN": 3.65, "PBEsol": 4.01, "LDA": 4.04}, "e31f_C_per_m2": {"r²SCAN+rVV10": -0.9, "r²SCAN": -0.82, "PBEsol": -0.88, "LDA": -0.97}, "thickness_coupling_kt2_percent": {"r²SCAN+rVV10": 3.8, "r²SCAN": 3.3, "PBEsol": 3.6, "LDA": 4.1}, "C33_GPa": {"r²SCAN+rVV10": 296, "r²SCAN": 294, "PBEsol": 280, "LDA": 297}, "C11_GPa": {"r²SCAN+rVV10": 296, "r²SCAN": 294, "PBEsol": 281, "LDA": 298}, "C12_GPa": {"r²SCAN+rVV10": 134, "r²SCAN": 129, "PBEsol": 127, "LDA": 137}, "C13_GPa": {"r²SCAN+rVV10": 110, "r²SCAN": 106, "PBEsol": 104, "LDA": 113}, "C44_GPa": {"r²SCAN+rVV10": 78, "r²SCAN": 79, "PBEsol": 74, "LDA": 77}, "sound_speed_along_c_km_per_s": {"r²SCAN+rVV10": 7.34, "r²SCAN": 7.32, "PBEsol": 7.14, "LDA": 7.28}, "gap_eV": {"r²SCAN+rVV10": 2.07, "r²SCAN": 2.07, "PBEsol": 1.63, "LDA": 1.81, "HSE06": 2.95}, "lattice_constants_A": {"r²SCAN+rVV10": [3.266, 5.227], "r²SCAN": [3.273, 5.239], "PBEsol": [3.269, 5.232], "LDA": [3.239, 5.184]}, "what_explains_them_in_r²SCAN+rVV10": {"c_over_a": 1.601, "mean_u": 0.3819, "least_and_most_buckling_of_a_column_A": [0.33, 0.71], "volume_per_cation_site_A3": 24.14, "density_g_per_cm3": 5.712, "by_element": {"Ga": {"coordination": 3.9, "bond_A": 1.954, "bader_charge_e": 1.65, "born_charge_11_33_e": [2.67, 2.79], "shift_against_N_pm_per_MV_per_cm": 0.28, "shift_against_N_pm_per_percent_of_strain": 0.76}, "Ca": {"coordination": 4.0, "bond_A": 2.266, "bader_charge_e": 1.46, "born_charge_11_33_e": [2.18, 2.4], "shift_against_N_pm_per_MV_per_cm": 0.38, "shift_against_N_pm_per_percent_of_strain": 2.85}, "Zr": {"coordination": 4.1, "bond_A": 2.075, "bader_charge_e": 2.31, "born_charge_11_33_e": [3.86, 4.36], "shift_against_N_pm_per_MV_per_cm": 0.45, "shift_against_N_pm_per_percent_of_strain": 1.92}, "N": {"coordination": 3.8, "bond_A": 1.97, "bader_charge_e": -1.68, "born_charge_11_33_e": [-2.73, -2.89]}}, "mean_stress_in_the_plane_GPa": 0.0, "effective_polar_frequency_11_33_per_cm": [523, 471], "ions'_part_of_the_permittivity_33": {"linear": 6.71, "between fields of ±1 MV/cm": 6.71}, "with_the_ions_clamped": {"e33_C_per_m2": -0.86, "C33_GPa": 400}, "ions'_part_of_e33_C_per_m2": {"linear": 1.99, "between strains of ±0.5%": 1.99}}}}, "changes": {"from": "GaN with Ca on 8.33% of the cation sites and Zr on 8.33% of the cation sites, stress-free", "the wurtzite phase's static permittivity along c": {"r²SCAN+rVV10": 0.0, "r²SCAN": 0.0, "PBEsol": 0.01, "LDA": 0.0, "methods_agree_on_the_sign": "too close to tell"}, "the wurtzite phase's e33, in C/m²": {"r²SCAN+rVV10": 0.0, "r²SCAN": 0.0, "PBEsol": 0.0, "LDA": 0.0, "methods_agree_on_the_sign": "too close to tell"}, "the wurtzite phase's d33 with its plane clamped, in pm/V": {"r²SCAN+rVV10": -0.01, "r²SCAN": 0.01, "PBEsol": -0.01, "LDA": 0.01, "methods_agree_on_the_sign": "too close to tell"}, "the wurtzite phase's thickness coupling kt², in %": {"r²SCAN+rVV10": 0.0, "r²SCAN": 0.0, "PBEsol": -0.1, "LDA": 0.0, "methods_agree_on_the_sign": "too close to tell"}, "the wurtzite phase's C33, in GPa": {"r²SCAN+rVV10": 0, "r²SCAN": 0, "PBEsol": 0, "LDA": 0, "methods_agree_on_the_sign": "too close to tell"}}, "r²SCAN+rVV10_structure_of_the_wurtzite_phase": {"cell_A": [[9.798, 0.0, 0.0], [0.0, 11.314, 0.0], [0.0, 0.0, 10.455]], "fractional_positions": {"Ga": "0.9998 0.9995 0.9991; 0.1644 0.2463 0.9964; 0.0010 0.1625 0.2504; 0.1605 0.4063 0.2511; 0.9976 0.9989 0.5021; 0.1610 0.2498 0.5020; 0.9975 0.1660 0.7491; 0.1633 0.4104 0.7487; 0.0064 0.5022 0.9950; 0.1571 0.7561 0.0021; 0.0002 0.6713 0.2562; 0.1593 0.9246 0.2521; 0.9951 0.5011 0.5082; 0.1577 0.7567 0.5026; 0.9992 0.6681 0.7482; 0.1606 0.9187 0.7529; 0.3300 0.9975 0.9991; 0.5001 0.2533 0.0022; 0.3309 0.1721 0.2461; 0.5041 0.4036 0.2532; 0.5033 0.2448 0.4978; 0.3320 0.1576 0.7522; 0.3291 0.4913 0.0130; 0.5001 0.7512 0.9985; 0.5051 0.9286 0.2558; 0.5069 0.7548 0.5049; 0.4967 0.9156 0.7493; 0.8326 0.2514 0.9926; 0.6679 0.1599 0.2543; 0.6720 0.9969 0.5056; 0.8344 0.2462 0.5038; 0.6664 0.1657 0.7448; 0.8375 0.4183 0.7532; 0.6639 0.5002 0.9953; 0.8417 0.7506 0.9949; 0.8361 0.9237 0.2555; 0.6765 0.5007 0.5094; 0.8377 0.7529 0.5064; 0.6744 0.6716 0.7491; 0.8405 0.9151 0.7494", "Ca": "0.3336 0.0090 0.4943; 0.5031 0.4042 0.7487; 0.3301 0.6679 0.7644; 0.6659 0.0035 0.9852", "Zr": "0.3267 0.6720 0.2269; 0.3294 0.4946 0.4829; 0.8391 0.4128 0.2454; 0.6713 0.6737 0.2495", "N": "0.9974 0.0035 0.1872; 0.1604 0.2477 0.1838; 0.9983 0.1649 0.4385; 0.1434 0.4120 0.4355; 0.9986 0.0046 0.6885; 0.1640 0.2452 0.6908; 0.9975 0.1663 0.9376; 0.1675 0.4136 0.9404; 0.0110 0.5075 0.1854; 0.1501 0.7615 0.1903; 0.9965 0.6628 0.4414; 0.1447 0.9105 0.4317; 0.0015 0.4992 0.6943; 0.1465 0.7609 0.6848; 0.0038 0.6638 0.9377; 0.1636 0.9179 0.9441; 0.3319 0.0028 0.1947; 0.5051 0.2437 0.1903; 0.3298 0.2022 0.4251; 0.5209 0.4136 0.4419; 0.3270 0.9943 0.7082; 0.4962 0.2182 0.6759; 0.3338 0.1673 0.9434; 0.4949 0.4213 0.9655; 0.3321 0.4851 0.2123; 0.5038 0.7649 0.1887; 0.3329 0.6778 0.4344; 0.5224 0.9088 0.4364; 0.3124 0.4884 0.6692; 0.5195 0.7559 0.6857; 0.3272 0.6616 0.9944; 0.4761 0.9027 0.9333; 0.6715 0.0002 0.2019; 0.8337 0.2408 0.1852; 0.6716 0.1641 0.4413; 0.8355 0.4141 0.4426; 0.6721 0.9976 0.6974; 0.8342 0.2530 0.6896; 0.6645 0.1967 0.9260; 0.8372 0.4214 0.9467; 0.6617 0.4981 0.1892; 0.8442 0.7569 0.1869; 0.6734 0.6643 0.4445; 0.8354 0.9152 0.4434; 0.6889 0.5108 0.6905; 0.8376 0.7513 0.6908; 0.6686 0.6678 0.9453; 0.8562 0.9054 0.9317"}}, "run_times": ["one phase's search with PET-MAD, and its r²SCAN+rVV10 relaxations in our DFT code, 2 runs (96 atoms): 117 to 131 s each on 8 vCPUs (AMD EPYC).", "one phase's r²SCAN+rVV10 relaxations in our DFT code as a clamped film, with starts and steps from PET-MAD (96 atoms): 369 s on 8 vCPUs (Intel Xeon).", "r²SCAN+rVV10 relaxations and responses to fields and strains, for 1 phase, in our DFT code (96 atoms): 3,452 s on 16 vCPUs (AMD EPYC).", "the phases relaxed again in r²SCAN, in our DFT code, with steps from PET-MAD (96 atoms): 174 s on 8 vCPUs (Intel Xeon).", "r²SCAN relaxations and responses to fields and strains, for 1 phase, in our DFT code (96 atoms): 6,116 s on 16 vCPUs (Intel Xeon).", "the phases relaxed again in PBEsol, in our DFT code, with steps from PET-MAD (96 atoms): 101 s on 8 vCPUs (AMD EPYC).", "PBEsol relaxations and responses to fields and strains, for 1 phase, in our DFT code (96 atoms): 2,538 s on 16 vCPUs (Intel Xeon 6975P-C).", "the phases relaxed again in LDA, in our DFT code, with steps from PET-MAD (96 atoms): 122 s on 8 vCPUs (AMD EPYC).", "LDA relaxations and responses to fields and strains, for 1 phase, in our DFT code (96 atoms): 2,382 s on 16 vCPUs (Intel Xeon).", "HSE06 single points in our DFT code, with a search for lower electronic states (96 atoms): 13 s on one H100."]}